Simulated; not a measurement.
{"formula": "V(PO4)F", "space_group": "C2/c", "property": "orbital make-up of the electronic states", "method": {"name": "r²SCAN+U (U = 1 eV on V), with Löwdin's projections of the states", "program": "our DFT code", "known_error": "In our tests on eleven compounds of Cr to Ni, VASP's U, which acts on other orbitals than our DFT code's, gave the d states 1 to 9 points more of the valence edge, in one made the lowest empty state another band's, and moved the d states' centre up by up to 0.4 eV and the anion's p down by up to 0.6 in the five where those were compared, while another choice of orbitals often changes a share by 10 to 60% of itself."}, "notes": ["Our DFT code projects the states on free atoms' orbitals, made orthogonal by Löwdin's method, and our own script averages over energy, so counts and shares are approximate.", "A shell's centre is the mean energy of the middle 80% of its filled states, over all its element's atoms, and its marks are the means around their 10% and 90% points. Its count includes its share of the bonds, so a formally empty shell has one too.", "What a shell has below the lowest energy that is counted, as in the 2s bands of N, O and F, is left out, so its count can be short.", "Energies are from the valence-band top, and states are counted down to −12 eV. A shell may have gaps between its marks, so its centre is a mean and needn't be a level. Weight in a distant band can pull a mark far out, and the centre too.", "The U lowers the filled states of the shell that it acts on and raises the empty ones, so these figures depend on its size.", "The shares of the highest filled and the lowest empty state are means over any states that are degenerate with them. Those within 0.3 eV can differ, since a flatter band nearby can outweigh that state.", "The rest of the states lies in shells that aren't named, such as most elements' outer s, or in no orbital, as between the atoms. Most metals' empty p shells aren't projected on, so their neighbours' counts and shares take in part of that weight.", "The remaining notes are on the crystal's structure and ground state.", "r²SCAN+U can choose the wrong magnetic order, or give one to a crystal that really has none.", "A U can give moments to a compound with one d electron that really has none, as it does the metal SrVO₃, and VO₂, whose ions really pair."], "caution": "The crystal's structure or ground state is in some doubt; see the notes after the results.", "values": {"filled_shells": {"V 3d": {"electrons_per_atom": 2.8, "centre_eV": -3.51, "lower_mark_eV": -7.1, "upper_mark_eV": -0.1}, "P 3p": {"electrons_per_atom": 1.0, "centre_eV": -5.81, "lower_mark_eV": -6.9, "upper_mark_eV": -2.9}, "O 2p": {"electrons_per_atom": 4.9, "centre_eV": -3.54, "lower_mark_eV": -7.1, "upper_mark_eV": -1.2}, "F 2p": {"electrons_per_atom": 5.6, "centre_eV": -4.5, "lower_mark_eV": -6.2, "upper_mark_eV": -2.6}}, "shares_within_0.3_eV_of_the_valence_band_top_percent": {"V 3d": 65, "O 2p": 25, "F 2p": 7, "P 3p": 1, "the rest": 3}, "shares_within_0.3_eV_of_the_conduction_band_bottom_percent": {"V 3d": 78, "O 2p": 16, "P 3p": 2, "F 2p": 1, "the rest": 3}, "shares_of_the_highest_filled_state_percent": {"V 3d": 57, "O 2p": 41, "the rest": 2}, "shares_of_the_lowest_empty_state_percent": {"V 3d": 81, "O 2p": 15, "P 3p": 2, "the rest": 2}, "other_spins_edge_below_the_valence_band_top_eV": 0.86, "other_spins_edge_above_the_conduction_band_bottom_eV": 0.84, "top_and_bottom_have_opposite_spins": false}, "structure": {"cell": {"a": 7.174, "b": 7.161, "c": 7.151, "beta": 118.05}, "sites": [["V", "4c", 0.25, 0.25, 0], ["P", "4e", 0, 0.1224, 0.25], ["O", "8f", 0.1044, 0.2524, 0.1537], ["O", "8f", 0.1706, 0.0068, 0.426], ["F", "4e", 0, 0.6663, 0.25]], "relaxed_in": "r²SCAN+U (U = 1 eV on V)", "starting_structure": "a calculated one from the Materials Project"}, "ground_state": {"method": "r²SCAN+U", "program": "our DFT code", "energy_above_hull_meV_per_atom": 0, "magnetic_order": "ferromagnetic", "kind_of_order_is_decided_in_this_method": false}, "notes_on_the_results": {"notes": ["The remaining notes are on the crystal's structure and ground state.", "The magnetic order is undecided, since the lowest states are too close to rank with confidence.", "The gap depends on the order: in r²SCAN+U and on the same k-points, another state, with opposed spins and no net moment, has a gap that is 0.11 eV wider.", "The electrons with a U may settle in several states, and this is the lowest that a search found in this cell."]}, "run_times": {"this_property": ["Our DFT code, r²SCAN+U single point with density of states (14 atoms, 144 k-points, 1,296-point k-mesh for the density of states, spin-polarised): 29 s on 16 vCPUs (AMD EPYC)."]}}